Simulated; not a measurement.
{"material": "amorphous SiO₂/largely crystalline HfO₂ with an oxide layer of 50% Dy and 50% La", "family": "dipole layers between amorphous silica and largely crystalline hafnia", "design": {"dopant": "La", "codopant": "Dy", "share": 50}, "added_cations_1e14_per_cm2": {"Dy": 3.63, "La": 3.63}, "method": "Learned potentials made this structure. NEP89 quenched the two films, and PET-MAD relaxed them, and then, with every mass set to 25 u, melted the middle of the stack at 5000 K, held it at 3200 K for 4.5 ps, cooled it to 1400 K in 9 ps and then to 100 K, and relaxed it. r²SCAN in our DFT code at 500 eV (PAW, Γ point, dipole correction) then relaxed it for up to 12 steps, towards 0.12 eV/Å. Atoms tagged 0 stayed where the potentials put them, and those tagged 2 moved as one body. The undoped stacks' and crystalline oxides' values were calculated beforehand in our DFT code, with the same PAW files. A threshold shift is the vacuum step of a blank, which is the same stack with a layer of HfO₂, less this stack's. The learned potential is poor for open 4f shells, so it melted Y in place of Dy, and only the DFT relaxation tells the two apart. There Dy is trivalent, with its 4f electrons held in the core, so their levels are left out of the gap.", "check_against_measurements": "This method missed its check: for six elements, differences between mean shifts were 0.32 V off, where 0.25 was allowed and predicting no change gives 0.44. That supports a large change's direction, and not its size. The other quantities are unchecked. Measured with Dy alone, in other stacks: about −0.25 V from a 1 nm cap, of which an unknown share reached the interface (Van Elshocht et al., Journal of Vacuum Science and Technology B 27, 209, 2009).", "limits": "There is no silicon channel, gate metal or fixed charge, and the layer was put at the interface by hand. The potentials have no explicit long-range electrostatics. PET-MAD's energies favour large dipoles more than r²SCAN's do, so it probably exaggerates differences between layers. The slab's free faces can set its gap. The melt's height is fixed by an assumed volume for each oxide, which the added thickness mostly repeats.", "note": "This is one small glass. Its step scatters from glass to glass by 0.6 to 1.2 V, depending on the layer, so only the mean of many is a prediction. A state's shares are as our DFT code divides it among the atoms, and another division would give other shares.", "caution": "Some of these results are doubtful; see the notes after them.", "zero_of_the_shifts": "The blank only adds HfO₂ to HfO₂, which should shift nothing, yet its vacuum step lies 0.26 ± 0.05 V from that of the stack with no layer, for an unknown cause. So the zero of these shifts is unsure by about that much, and those from the blank were mostly more negative than the measured ones.", "threshold_shift_of_all_cells_V": {"mean": -0.479, "standard_error": 0.073, "cells": 128, "mean_from_the_stack_with_no_layer": -0.215}, "r2SCAN": {"vacuum_step_hafnia_less_silica_eV": -0.649, "slab_gap_eV": 3.866, "highest_filled_state_shares": {"O": 0.95, "Si": 0.0, "Hf": 0.04, "La": 0.01, "Dy": 0.0}, "lowest_empty_state_shares": {"O": 0.39, "Si": 0.02, "Hf": 0.56, "La": 0.03, "Dy": 0.01}, "threshold_shift_V": -0.739, "largest_force_left_eV_per_angstrom": 0.098, "dopants": {"Dy": {"effective_coordination_number": 5.37, "oxygen_bond_angstrom": 2.247, "share_of_its_oxygens_on_Si": 0.53, "share_of_its_oxygens_on_Hf": 0.53}, "La": {"effective_coordination_number": 5.66, "oxygen_bond_angstrom": 2.475, "share_of_its_oxygens_on_Si": 0.45, "share_of_its_oxygens_on_Hf": 0.64}}, "Si_O_Si_bridges": 40, "oxygens_on_one_Si": 15, "O_O_bonds": 0}, "structure_from_the_learned_potentials": {"cell_angstrom": [10.5, 10.5, 29.0], "elements": "O O O Si O O Si Si O O O O O O Si O O Si Si O O O Si O O Si Si Si Si O O O Si Si O O O O O O O O O Si O Si O O O O O O Si Si Si O Si O Si O Si O O Si O Si Si O O O O O O O Hf O O O Hf O O O Hf O O O O Hf Hf Hf O Hf Hf Hf O Hf Hf O Hf O Hf Hf O O O Hf Hf O O O O O Hf O O O Hf O O O Hf Hf O Hf O Hf Hf O O O O O O O O O Hf O O O O O O O La Dy La La O O O O O O O La Dy O Dy O O O Dy O", "tags": "00101011101100111000011000001111010101111000110011001100011111110000110021212221121112122211212111211121221221111212221222212111111222112222121211111111111111111111", "positions_angstrom": [[1.993, 1.491, 8.741], [4.124, 2.274, 7.344], [1.119, 9.796, 11.96], [9.264, 4.665, 5.82], [8.785, 8.779, 9.82], [5.684, 2.677, 5.313], [4.551, 9.682, 9.373], [5.219, 10.367, 12.072], [8.292, 0.753, 10.222], [8.797, 4.752, 7.375], [7.346, 7.098, 10.937], [0.976, 5.83, 9.68], [2.145, 7.383, 7.805], [10.11, 0.345, 8.497], [6.699, 5.401, 10.682], [9.811, 6.715, 11.456], [3.334, 3.387, 9.714], [0.971, 0.713, 7.734], [4.201, 2.12, 5.739], [4.209, 0.537, 5.377], [8.827, 8.846, 5.83], [7.493, 5.929, 15.191], [8.737, 10.209, 9.076], [0.707, 1.694, 6.451], [6.186, 9.282, 5.809], [2.077, 8.446, 6.572], [9.853, 7.606, 6.14], [4.667, 9.713, 6.197], [7.534, 1.604, 13.552], [1.996, 7.318, 11.686], [7.368, 4.622, 11.843], [6.837, 4.873, 9.149], [0.854, 7.152, 8.769], [2.999, 1.069, 13.822], [7.365, 2.613, 7.444], [6.322, 0.707, 12.925], [4.688, 10.034, 7.786], [3.124, 9.326, 10.081], [1.011, 4.825, 12.122], [0.786, 8.418, 9.758], [8.433, 0.788, 14.676], [10.065, 7.369, 7.766], [2.804, 2.816, 5.166], [7.881, 3.848, 8.362], [5.183, 0.253, 10.468], [9.039, 2.086, 10.766], [1.689, 9.894, 7.176], [1.978, 3.761, 7.443], [5.422, 5.157, 16.651], [5.23, 6.114, 10.95], [3.549, 8.567, 5.896], [7.71, 10.076, 7.833], [5.917, 6.351, 15.589], [0.875, 6.18, 11.292], [2.926, 2.761, 8.312], [8.186, 3.61, 5.147], [1.425, 3.113, 6.057], [5.449, 8.328, 9.518], [8.797, 8.0, 11.234], [8.76, 8.891, 12.518], [5.744, 7.663, 10.942], [8.436, 2.207, 12.328], [5.537, 8.739, 12.117], [1.819, 8.831, 10.946], [9.304, 6.249, 5.404], [7.235, 2.443, 5.822], [7.643, 9.903, 6.222], [7.726, 0.898, 5.531], [8.675, 3.23, 9.646], [0.099, 2.16, 11.028], [0.268, 4.088, 5.487], [0.856, 7.983, 5.588], [8.215, 4.832, 23.8], [9.358, 8.251, 20.191], [1.671, 3.079, 23.424], [4.098, 4.632, 20.129], [8.213, 1.332, 23.796], [0.2, 10.08, 22.039], [9.586, 8.329, 22.326], [1.58, 1.446, 19.849], [3.78, 0.053, 12.771], [0.198, 3.081, 22.037], [7.887, 10.001, 19.752], [1.142, 1.651, 16.99], [3.319, 7.966, 16.986], [2.922, 10.087, 21.841], [3.886, 8.531, 19.984], [1.672, 10.08, 23.427], [1.672, 6.578, 23.42], [6.922, 6.579, 23.428], [6.059, 7.863, 16.257], [2.881, 3.052, 19.697], [4.338, 8.332, 22.323], [2.791, 10.233, 19.751], [2.966, 8.332, 23.793], [0.066, 0.914, 18.542], [7.645, 6.746, 19.827], [7.042, 3.425, 17.896], [6.918, 3.079, 23.425], [6.329, 9.797, 18.195], [8.268, 3.152, 19.687], [5.467, 1.243, 18.307], [0.523, 1.331, 23.853], [6.76, 8.443, 20.213], [2.966, 4.829, 23.791], [9.586, 1.33, 22.325], [9.228, 6.687, 16.052], [5.775, 8.333, 23.853], [5.448, 3.079, 22.035], [6.944, 4.734, 20.021], [4.156, 1.323, 20.153], [10.292, 6.236, 14.424], [8.036, 2.625, 16.341], [2.924, 6.581, 21.837], [8.904, 10.332, 17.965], [5.45, 6.581, 22.038], [4.333, 1.329, 22.325], [0.525, 4.832, 23.85], [4.276, 2.958, 18.058], [8.174, 10.08, 21.842], [6.921, 10.08, 23.425], [9.584, 4.83, 22.326], [8.216, 8.33, 23.798], [5.487, 4.671, 18.636], [0.525, 8.327, 23.851], [4.849, 8.314, 18.188], [0.784, 3.703, 16.813], [9.132, 8.566, 15.6], [1.509, 4.101, 18.7], [3.154, 2.556, 13.16], [6.501, 1.28, 16.546], [8.172, 6.58, 21.842], [0.2, 6.579, 22.031], [5.774, 4.83, 23.85], [3.894, 10.425, 18.007], [9.375, 1.309, 20.214], [4.337, 4.83, 22.321], [5.772, 1.329, 23.851], [2.919, 3.075, 21.838], [2.964, 1.331, 23.801], [9.517, 4.825, 20.169], [8.17, 3.083, 21.841], [1.278, 9.737, 18.47], [5.452, 10.081, 22.032], [9.122, 4.663, 13.35], [7.467, 9.718, 16.262], [0.447, 6.443, 19.234], [4.412, 3.443, 15.205], [1.505, 0.685, 14.263], [7.074, 2.926, 14.439], [1.403, 8.665, 15.07], [4.724, 6.099, 14.516], [9.451, 2.691, 17.966], [5.777, 6.632, 18.758], [2.328, 4.177, 15.692], [2.284, 6.65, 15.205], [2.005, 3.007, 11.329], [0.48, 5.876, 16.971], [2.32, 10.152, 16.358], [6.914, 1.415, 19.68], [3.822, 1.079, 15.242], [8.723, 6.674, 18.109], [10.415, 9.666, 13.811], [9.594, 3.691, 15.559]]}, "structure_after_r2SCAN": {"cell_angstrom": [10.5, 10.5, 29.0], "elements": "O O O Si O O Si Si O O O O O O Si O O Si Si O O O Si O O Si Si Si Si O O O Si Si O O O O O O O O O Si O Si O O O O O O Si Si Si O Si O Si O Si O O Si O Si Si O O O O O O O Hf O O O Hf O O O Hf O O O O Hf Hf Hf O Hf Hf Hf O Hf Hf O Hf O Hf Hf O O O Hf Hf O O O O O Hf O O O Hf O O O Hf Hf O Hf O Hf Hf O O O O O O O O O Hf O O O O O O O La Dy La La O O O O O O O La Dy O Dy O O O Dy O", "tags": "00101011101100111000011000001111010101111000110011001100011111110000110021212221121112122211212111211121221221111212221222212111111222112222121211111111111111111111", "positions_angstrom": [[1.993, 1.491, 8.741], [4.124, 2.274, 7.344], [1.221, 9.791, 11.901], [9.264, 4.665, 5.82], [8.779, 8.747, 9.777], [5.684, 2.677, 5.313], [4.602, 9.662, 9.356], [5.276, 10.385, 12.014], [8.27, 0.743, 10.19], [8.797, 4.752, 7.375], [7.36, 7.037, 10.931], [0.995, 5.811, 9.638], [2.145, 7.383, 7.805], [10.11, 0.345, 8.497], [6.604, 5.362, 10.646], [9.8, 6.646, 11.35], [3.354, 3.406, 9.693], [0.971, 0.713, 7.734], [4.201, 2.12, 5.739], [4.209, 0.537, 5.377], [8.827, 8.846, 5.83], [7.607, 6.038, 14.897], [8.741, 10.191, 9.065], [0.707, 1.694, 6.451], [6.186, 9.282, 5.809], [2.077, 8.446, 6.572], [9.853, 7.606, 6.14], [4.667, 9.713, 6.197], [7.608, 1.644, 13.429], [1.981, 7.254, 11.68], [7.163, 4.532, 11.822], [6.81, 4.856, 9.114], [0.854, 7.152, 8.769], [3.085, 1.117, 13.706], [7.365, 2.613, 7.444], [6.386, 0.746, 12.836], [4.688, 10.034, 7.786], [3.213, 9.184, 10.068], [0.992, 4.74, 12.036], [0.803, 8.412, 9.757], [8.544, 0.818, 14.506], [10.065, 7.369, 7.766], [2.804, 2.816, 5.166], [7.881, 3.848, 8.362], [5.184, 0.279, 10.42], [9.084, 2.059, 10.679], [1.689, 9.894, 7.176], [1.978, 3.761, 7.443], [5.582, 5.214, 16.383], [5.183, 6.172, 10.858], [3.549, 8.567, 5.896], [7.71, 10.076, 7.833], [6.03, 6.413, 15.317], [0.869, 6.119, 11.251], [2.926, 2.761, 8.312], [8.186, 3.61, 5.147], [1.425, 3.113, 6.057], [5.595, 8.376, 9.472], [8.81, 7.95, 11.18], [8.815, 8.854, 12.452], [5.799, 7.679, 10.896], [8.509, 2.254, 12.223], [5.622, 8.764, 12.069], [1.876, 8.771, 10.925], [9.304, 6.249, 5.404], [7.235, 2.443, 5.822], [7.643, 9.903, 6.222], [7.726, 0.898, 5.531], [8.716, 3.246, 9.618], [0.143, 2.04, 10.892], [0.268, 4.088, 5.487], [0.856, 7.983, 5.588], [8.314, 4.878, 23.523], [9.476, 8.3, 19.898], [1.769, 3.126, 23.147], [4.21, 4.677, 19.854], [8.311, 1.379, 23.519], [0.298, 10.127, 21.762], [9.684, 8.376, 22.049], [1.694, 1.501, 19.587], [3.847, 0.024, 12.73], [0.296, 3.128, 21.76], [7.985, 10.062, 19.475], [1.24, 1.709, 16.75], [3.408, 7.969, 16.744], [3.021, 10.134, 21.564], [3.971, 8.562, 19.725], [1.77, 10.127, 23.15], [1.77, 6.625, 23.143], [7.021, 6.626, 23.151], [6.142, 7.915, 15.997], [3.0, 3.106, 19.42], [4.436, 8.378, 22.046], [2.897, 10.276, 19.497], [3.064, 8.379, 23.516], [0.184, 0.976, 18.301], [7.738, 6.79, 19.562], [7.165, 3.449, 17.642], [7.017, 3.126, 23.148], [6.429, 9.827, 17.943], [8.371, 3.212, 19.439], [5.558, 1.268, 18.043], [0.621, 1.378, 23.576], [6.876, 8.498, 19.958], [3.064, 4.876, 23.514], [9.684, 1.377, 22.048], [9.342, 6.76, 15.812], [5.873, 8.38, 23.576], [5.546, 3.126, 21.758], [7.042, 4.776, 19.762], [4.259, 1.366, 19.876], [10.374, 6.286, 14.181], [8.22, 2.558, 16.19], [3.023, 6.628, 21.56], [8.974, 10.481, 17.649], [5.549, 6.628, 21.761], [4.431, 1.376, 22.048], [0.623, 4.879, 23.573], [4.391, 3.006, 17.775], [8.272, 10.127, 21.565], [7.019, 10.127, 23.148], [9.682, 4.877, 22.048], [8.314, 8.377, 23.521], [5.609, 4.715, 18.369], [0.623, 8.374, 23.574], [4.936, 8.342, 17.932], [0.915, 3.783, 16.56], [9.258, 8.645, 15.426], [1.635, 4.172, 18.441], [3.301, 2.566, 12.993], [6.573, 1.315, 16.292], [8.271, 6.627, 21.565], [0.298, 6.626, 21.754], [5.872, 4.877, 23.573], [3.993, 10.434, 17.761], [9.468, 1.332, 19.951], [4.435, 4.876, 22.044], [5.87, 1.376, 23.574], [3.017, 3.122, 21.561], [3.063, 1.378, 23.524], [9.612, 4.888, 19.899], [8.268, 3.13, 21.564], [1.366, 9.776, 18.234], [5.55, 10.128, 21.755], [9.067, 4.698, 13.21], [7.528, 9.748, 16.01], [0.545, 6.519, 18.974], [4.582, 3.488, 14.989], [1.572, 0.783, 14.104], [7.184, 2.969, 14.308], [1.479, 8.72, 14.869], [4.845, 6.16, 14.244], [9.601, 2.777, 17.774], [5.88, 6.675, 18.51], [2.458, 4.247, 15.451], [2.392, 6.708, 14.906], [2.008, 2.95, 11.267], [0.585, 5.939, 16.719], [2.398, 10.187, 16.163], [7.009, 1.459, 19.408], [3.898, 1.138, 15.119], [8.788, 6.725, 17.833], [10.467, 9.746, 13.698], [9.68, 3.719, 15.355]]}, "notes_on_the_results": {"known_limit": "Where our DFT code holds a lanthanide's 4f shell in the core, it uses pslibrary's PAW files with an added f projector. That projector was set by agreement with VASP, so a repeat in VASP isn't wholly independent. "}, "run_times": ["melt and quench of 2 cells with the learned potential PET-MAD, 64 runs (164 atoms): 2,774 to 5,912 s each on 4 vCPUs (AMD EPYC, Intel Xeon).", "r²SCAN relaxation in our DFT code, 128 runs (164 atoms): 111 to 2,070 s each on 16 vCPUs (AMD EPYC, Intel Xeon).", "HSE06 single point in our DFT code, 4 runs (164 atoms): 469 to 1,177 s each on 16 vCPUs (AMD EPYC, Intel Xeon)."]}